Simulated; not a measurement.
{"formula": "VPd6Cu", "space_group": "P4/mmm", "property": "vacancy", "of": {"defect": "Pd vacancy", "site": ["Pd", "1c", 0.5, 0.5, 0], "charge": 0}, "method": {"name": "r²SCAN supercell, relaxed in a fixed cell", "program": "dft", "known_error": "In 25 pure metals the vacancy's energy was 0.3 eV from the measured one on average and up to 1.1 eV off; no alloy or metallic compound was checked, and of magnetic compounds only two oxides, whose O vacancies were 0.3 and 0.9 eV too high."}, "notes": ["It is in an antiferromagnetic supercell of 64 atoms that repeats every 10.9 Å.", "In the compound the chemical potential of Pd is at most its element's, and wherever it is lower, the vacancy costs less by as much.", "An element's sites are numbered in the order in which the structure lists them.", "The remaining notes are on the crystal's structure and ground state.", "r²SCAN can give a metal moments that are too large, or that the real one lacks, and can choose the wrong order."], "structure": {"cell": {"a": 3.846, "c": 7.735}, "sites": [["V", "1a", 0, 0, 0], ["Pd", "1c", 0.5, 0.5, 0], ["Pd", "1d", 0.5, 0.5, 0.5], ["Pd", "4i", 0, 0.5, 0.2473], ["Cu", "1b", 0, 0, 0.5]], "relaxed_in": "r²SCAN", "starting_structure": "a calculated one from the Alexandria database"}, "values": {"formation_energy_with_its_atom_put_in_its_element_eV": 1.42, "the_same_with_no_atom_moved_eV": 1.66, "element_as": "fcc Pd (space group Fm-3m, ferromagnetic in r²SCAN, unlike the real metal; the moments lower that metal by about 10 meV per Pd atom)", "change_of_net_moment_muB": 0.0}, "ground_state": {"method": "r²SCAN", "program": "dft", "energy_above_hull_meV_per_atom": 8, "magnetic_order": "antiferromagnetic"}, "notes_on_the_results": {"notes": ["Of the sites that DFT relaxed, the cheapest is Pd1.", "Relaxing moves the nearest atoms: 8 Pd by 0.10 Å inwards; 4 V by 0.02 Å inwards.", "A learned potential (PET-OMat) gave DFT its first guesses, and found no other low minimum by pushing the atoms around this vacancy. Also relaxed: Pd3, 0.13 eV higher (its largest move is Pd's 0.14 Å); Pd2, 0.17 eV higher (its largest move is Pd's 0.06 Å). Part of that comparison is only on the relaxation's coarser k-points."]}, "run_times": {"this_property": ["The learned potential PET-OMat, relaxations of a supercell with a vacancy (63 atoms, 3 defect positions): 52 s on 16 vCPUs (AMD EPYC).", "r²SCAN relaxation in a fixed cell, 4 runs (16 k-points, spin-polarised): from 51 s (63 atoms, 3 steps) to 1.9 min (63 atoms, 4 steps) on 16 vCPUs (AMD EPYC), summing to 4.7 min.", "r²SCAN single point, 6 runs (spin-polarised): from 44 s (63 atoms, 16 k-points) to 11 min (63 atoms, 200 k-points) on 16 vCPUs (AMD EPYC), summing to 19 min.", "r²SCAN single point (16 atoms, 64 k-points, spin-polarised): 23 s on 4 vCPUs (AMD EPYC).", "Together these used 6.6 vCPU-hours.", "Its runs, timed or not, include those on the perfect crystal, but not any shared ones behind its element's energy."]}}